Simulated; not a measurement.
{"property": "binding of a point defect to a dislocation", "host": "AlP", "host_structure": "zinc-blende", "dislocation": "30° Shockley partial", "burgers_vector": "1/6⟨112⟩, 2.24 Å long", "line": "⟨110⟩", "glide_plane": "{111}", "core": "Al core", "form": "glide set, with its core atoms paired along the line", "defect": "Mg in place of Al", "series": ["Substitutes for Al, and its vacancy, at the 30° Shockley partial (Al core) in AlP, by defect", "Mg in place of Al at the dislocations of AlP, by dislocation"], "definition": "The defect's energy in the perfect crystal less that at its best place found at the core, each over the same cell without it, so that a positive value means attraction. The defect is defined by the atoms added and removed, and may take any shape. The main value has the Fermi level 55% of the way up each method's own gap, which is about as near to the middle as the clean cores stay neutral in HSE06, and on each side the charge that HSE06 makes stable there, among those found. The cores' own bands keep their filling.", "cell": "A periodic cell of 576 atoms, 15.5 Å long along the line, has two straight dislocations of opposite sign, joined by a ribbon of intrinsic stacking fault. Each lies 19 Å from the nearest other, and the cell was strained to cancel its mean stress, except along the line. The two cores are chemically unlike, and can carry opposite charges, which shifts each one's electrostatic potential. One dislocation takes the defect.", "method": "Plane-wave PAW DFT in our DFT code, at 0 K, with no vibrations or spin–orbit coupling. Every run has a cutoff of 330 eV (the middle of its fade, and below the program's default for many elements) and Gaussian smearing of 0.01 eV. r²SCAN relaxed the structures, at its own lattice. The values in HSE06 and a dielectric-dependent r²SCAN hybrid (13.6% exact exchange, which is 1/ε∞ in r²SCAN) are single points on those. Each supercell's energy follows our DFT code's search for lower electronic states, magnetic ones included. The reference is a perfect supercell of 576 atoms with the same length along the line. Forces are under 0.02 eV/Å, at the k-point (¼, ¼, ¼). Charged cells have Kumagai and Oba's correction, with r²SCAN's static permittivity (a mean of 9.5), and the two cells are aligned by the potential at the atoms farthest from the cores. A charge counts only where our own test finds its carriers bound to the defect, and not spread through the cell or along a core. A carrier that only a hybrid's own relaxation would trap is missed.", "search": "At the core the learned potential PET-MAD made 62 relaxations, from unlike sites and from random leaps. At each charge of the main search another learned potential relaxed 42 starts. DFT relaxed 28 structures: the lowest of those and some sites picked for their strain or bonding, and at other charges its own lowest and some with a bond opened. The perfect crystal was searched likewise, with 3 in DFT.", "known_errors": "This kind of calculation missed its small check against measurements. In Si, r²SCAN binds neutral O 44% and neutral B 90% more strongly than measured, and neutral Au 53% more weakly, though measurements average over sites. A weaker check of sites, mostly against images of nitride alloys, passed with 9 of 10: in eight cases in GaN, AlN and diamond (four from one experiment) r²SCAN puts the solute on the observed side of the core, as its size alone would, and in GaN it picks the dislocation that gathers more Al, but not the one that gathers more Mg. Binding energies in other hosts, and the charge levels, are unchecked. In 15 repeats, a cell with 1.8 times the atoms changed r²SCAN's binding by 0.025 eV (3%) on average, and by up to 0.08 eV (20%) for a charged dopant in GaAs. In 5, a longer line changed it by 0.016 eV (1%) on average. In 29 random cases, two searches from different seeds, one twice as wide and neither with exchanges of atoms, gave main values within 0.05 eV in 25. For a vacancy and an interstitial in SiC they differed by 0.6 and 0.7 eV (19 and 66%). In 6 cases the energy at some charge differed by over 0.1 eV, so the other charges and the levels are less sure. On 67 bindings in 14 semiconductors, r²SCAN in VASP differed by 0.024 eV (2%) on average, and at most by 0.18 eV (43%), for Cu in InP. That leaves out five in which VASP ended in another spin state, and those in which it gave no value. In 58 tests of r²SCAN, PBEsol and RPBE on small cells, these settings gave forces within 0.5% of those at 600 eV with the default cores.", "doubts": ["A charged defect's binding here includes the electrostatic potential of a charged line, which depends on the distance to the other core, and in a real crystal on its screening.", "Some of these results are doubtful; see the notes after them."], "charge": {"at_the_core": 1, "in_the_perfect_crystal": -1}, "binding_energy_eV": {"r²SCAN": 0.94, "HSE06": 1.08, "dielectric-dependent r²SCAN hybrid": 1.02}, "agreement": "All find attraction. They span 0.14 eV, or 14% of their mean size.", "by_charge": {"+3": {"r²SCAN at the core": "3 P at 2.41 Å, 0.0 μB, but not stable while the clean core is neutral, so the core itself may hold these carriers", "r²SCAN in the perfect crystal": "not calculated"}, "+2": {"r²SCAN at the core": "3 P at 2.41–2.42 Å, 1.0 μB, but not stable while the clean core is neutral, so the core itself may hold these carriers", "r²SCAN in the perfect crystal": "not calculated"}, "+1": {"r²SCAN at the core": "3 P at 2.42–2.44 Å, 0.0 μB", "r²SCAN in the perfect crystal": "leaves holes in a band"}, "0": {"r²SCAN at the core": "4 P at 2.50–2.53 Å, 1.0 μB", "r²SCAN in the perfect crystal": "4 P at 2.48–2.51 Å, 1.0 μB", "binding_eV": {"r²SCAN": 1.4, "HSE06": 1.57}}, "−1": {"r²SCAN at the core": "4 P at 2.51–2.54 Å, 0.0 μB", "r²SCAN in the perfect crystal": "4 P at 2.48 Å, 0.0 μB", "binding_eV": {"r²SCAN": 0.18, "HSE06": 0.18}}}, "charge_levels": {"about": "Transitions between the charges that count, in eV above the perfect crystal's valence edge, so with no shallow, hydrogen-like ones. HSE06 has only the charges that r²SCAN makes stable, or nearly so, in or near its gap, at the core or in the crystal. The core's are given only within the window in which the clean core stays neutral, as judged by the clean array's bands and by opening a bond to trap two carriers. Here it's narrowed by a deeper trap, which separate runs found by relaxing a guest's charged form without the guest.", "r²SCAN": {"crystal's_gap": 1.92, "in_the_perfect_crystal": {"0/−1": 0.12}, "window": [1.04, 1.85], "at_the_core": {"+1/−1": 1.44}, "binding_eV_with_the_Fermi_level_at_the_window's_ends": [0.98, 0.18]}, "HSE06": {"crystal's_gap": 2.28, "in_the_perfect_crystal": {"0/−1": 0.15}, "window": [1.26, 2.28], "at_the_core": {"+1/−1": 1.71}, "binding_eV_with_the_Fermi_level_at_the_window's_ends": [1.07, 0.18]}}, "by_place": {"about": "r²SCAN's binding at each unlike place that it relaxed, with the charge −1 there and in the perfect crystal. It leaves out 4 where the defect didn't hold that charge or the other dislocation changed, which may be lower.", "columns": ["x from the core's middle (Å)", "y", "the clean site's volume (% over the crystal's)", "nearest atoms", "binding (eV)"], "rows": [[1.8, -2.8, 4.5, "4 P at 2.51–2.54 Å", 0.18], [1.8, -2.8, 3.7, "4 P at 2.50–2.54 Å", 0.16], [-9.5, -9.2, 0.1, "4 P at 2.48–2.49 Å", -0.01, "between the dislocations"], [-0.9, 3.6, -4.9, "4 P at 2.46–2.49 Å", -0.4]]}, "structures_in_r²SCAN": {"about": "Of the main states. Atoms are given in Å from the guest, with z along the line, and at the core y normal to {111}. The crystal's nearest neighbours are 2.37 Å apart. A Löwdin charge depends on its basis, and suits only a comparison of the two places.", "clean_core": {"period_ang": 7.75, "in_7.75_ang_of_line": {"rings_of_3_4_5_or_7_atoms": {"5": 3}, "atoms_without_their_four_usual_neighbours": {"Al bonded to 1 Al and 3 P": 2}}, "shortest_and_longest_bonds_ang": {"Al–P": [2.32, 2.46], "Al–Al": [2.59, 2.59]}, "least_and_greatest_bond_angle_deg": [87, 127]}, "at_the_core": {"ang_from_the_core's_middle": 0.5, "side": "the extra half-plane's (compressed)", "clean_site's_Voronoi_volume_percent_over_the_crystal's": 3.0, "clean_site's_neighbours": {"Al": 1, "P": 3}, "electron's_potential_energy_at_the_clean_site_over_the_far_atoms'_eV": 0.91, "nearest_atoms": "3 P at 2.42–2.44 Å", "ang_off_its_site": 0.22, "host_atoms_that_moved_over_0.3_bonds": 2, "Lowdin_charge_e": 1.45, "moment_added_to_the_cell_muB": 0.0, "charge_correction_eV": 0.08, "atoms": ["Mg 0.00 0.00 0.00", "P 2.18 -1.05 -0.05", "P 0.07 2.38 0.49", "P -2.02 -1.01 0.92", "Al -3.09 -0.19 -1.06", "Al -1.04 3.10 -1.41", "P -1.83 -0.93 -2.96", "Al 3.18 -0.17 1.92", "Al 3.28 -0.19 -1.91", "Al 2.28 3.06 0.29", "Al 1.83 -3.37 -0.34", "Al -1.73 -3.34 1.17", "Al 0.09 0.07 -4.05", "Al -1.07 3.08 2.42", "P 0.08 2.32 -3.35", "P -3.22 2.18 -1.24", "P -0.48 -4.06 -0.70", "Al -3.13 -0.17 2.79"]}, "in_the_perfect_crystal": {"nearest_atoms": "4 P at 2.48 Å", "ang_off_its_site": 0.0, "host_atoms_that_moved_over_0.3_bonds": 0, "Lowdin_charge_e": 1.45, "moment_added_to_the_cell_muB": 0.0, "charge_correction_eV": 0.08, "atoms": ["Mg 0.00 0.00 0.00", "P 1.18 -0.83 -2.02", "P 1.17 -0.83 2.02", "P -2.34 -0.83 0.00", "P 0.00 2.48 0.00", "Al 0.02 -0.02 -3.88", "Al 0.02 -0.02 3.88", "Al -3.37 -0.02 -1.92", "Al -3.37 -0.02 1.93", "Al -1.11 3.19 -1.92", "Al -1.11 3.19 1.93", "Al -2.26 -3.16 0.00", "Al 2.22 3.18 0.00", "Al 3.36 -0.02 1.96", "Al 3.36 -0.02 -1.96", "Al 1.14 -3.16 -1.96", "Al 1.13 -3.16 1.96"]}}, "notes_on_the_results": {"doubts": ["Atoms over two bonds from the defect moved by up to 1.3 Å, so the core has shifted or been rebuilt, and the value holds for one defect in each 15 Å of line.", "In HSE06 the clean cell would itself take up charge at that Fermi level, so the neutral line isn't the true reference there."]}, "run_times": ["r²SCAN relaxation of the host alone in the dipole's cell, with a search for lower electronic states, in our DFT code (576 atoms): 26 s on one H100.", "a search of a defect's sites and shapes, with the learned potential PET-MAD, 2 runs (576 atoms): 196 to 301 s each on 16 vCPUs (AMD EPYC, Intel Xeon).", "r²SCAN relaxation of the defect in the dipole's cell, with a search for lower electronic states, in our DFT code, 28 runs (576 atoms): 27 to 80 s each on one H100.", "relaxations with a learned potential, and not DFT, 8 runs (576 atoms): 2 to 11 s each on one shared H100.", "r²SCAN relaxation of the host after the guest has left, in the dipole's cell, with a search for lower electronic states, in our DFT code, 4 runs (576 atoms): 39 to 53 s each on one H100.", "HSE06 single point of the defect in the dipole's cell, with a search for lower electronic states, in our DFT code, 5 runs (576 atoms): 49 to 55 s each on one H100.", "HSE06 single point of the host alone in the dipole's cell, with a search for lower electronic states, in our DFT code (576 atoms): 45 s on one H100.", "r²SCAN relaxation of carriers that the clean core traps, in the dipole's cell, with a search for lower electronic states, in our DFT code, 2 runs (576 atoms): 24 to 43 s each on one H100.", "HSE06 single point of carriers that the clean core traps, in the dipole's cell, with a search for lower electronic states, in our DFT code (576 atoms): 45 s on one H100.", "dielectric-dependent r²SCAN hybrid single point of the defect in the dipole's cell, with a search for lower electronic states, in our DFT code (576 atoms): 72 s on one H100.", "dielectric-dependent r²SCAN hybrid single point of the host alone in the dipole's cell, with a search for lower electronic states, in our DFT code (576 atoms): 65 s on one H100.", "r²SCAN relaxation of the host alone in the perfect supercell, with a search for lower electronic states, in our DFT code (576 atoms): 24 s on one H100.", "r²SCAN relaxation of the defect in the perfect supercell, with a search for lower electronic states, in our DFT code, 3 runs (576 atoms): 28 to 70 s each on one H100.", "HSE06 single point of the defect in the perfect supercell, with a search for lower electronic states, in our DFT code, 2 runs (576 atoms): 49 to 63 s each on one H100.", "HSE06 single point of the host alone in the perfect supercell, with a search for lower electronic states, in our DFT code (576 atoms): 44 s on one H100.", "dielectric-dependent r²SCAN hybrid single point of the defect in the perfect supercell, with a search for lower electronic states, in our DFT code (576 atoms): 66 s on one H100.", "dielectric-dependent r²SCAN hybrid single point of the host alone in the perfect supercell, with a search for lower electronic states, in our DFT code (576 atoms): 68 s on one H100."]}